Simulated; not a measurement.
{"formula": "YIrO5", "space_group": "C2/c", "property": "magnetic ground state among collinear orders", "method": {"name": "r²SCAN", "program": "dft", "known_error": "On oxides and halides that come out as metals without a U in our tests, it told rightly whether a magnet has a net moment or is an antiferromagnet in 25 of 44, and gave moments to 32 of 38 that have no magnetic order. Its competing phases and elements may have used one too. Put on one zero, their energies agreed within 0.13 meV per atom in nine of ten, but about one magnetic run in fifty ended in another state."}, "notes": ["The values leave out spin–orbit coupling."], "structure": {"cell": {"a": 8.935, "b": 6.467, "c": 7.369, "beta": 114.21}, "sites": [["Y", "4e", 0, 0.4595, 0.25], ["Ir", "4a", 0, 0, 0], ["O", "4e", 0, 0.1008, 0.25], ["O", "8f", 0.0141, 0.2964, 0.9686], ["O", "8f", 0.2168, 0.0178, 0.6125]], "relaxed_in": "r²SCAN", "starting_structure": "a calculated one from the Alexandria database"}, "values": {"magnetic_order": "none", "kind_of_order_is_decided_in_this_method": true, "net_moment_μB_per_formula_unit": 0.0}, "ground_state": {"method": "r²SCAN", "program": "dft", "energy_above_hull_meV_per_atom": 135}, "notes_on_the_results": {"notes": ["No lower state came from starting with parallel or opposed spins.", "Spin–orbit coupling takes the ground state's density of states at the Fermi level from 0.43 to 0.32 per eV per atom."]}}